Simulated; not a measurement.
{"fragment": "Cl", "formula": "Cl", "covered_by": "O*, 12 in the cell, or 11.8 a nm²", "face": "Ru(0001)", "about": "Part of a network of reactions for the thermal atomic layer deposition of Ru on itself. The slab was cut from the crystal at rev-vdW-DF2's lattice (a = 2.711, c = 4.276 Å), and is 6.4 Å thick, with its lowest 50% of atoms held. In rev-vdW-DF2's tests of this slab with Cl, CO and an adatom, a finer k-mesh than the energies' moved an energy of adsorption by up to 0.01 eV (0.5%), a wider cell (where the site was the same) by 0.01 eV (0.6%), and more held layers by 0.07 eV (3.3%), where the percentages are of those energies' mean size.", "method": "Plane-wave PAW DFT in our DFT code. rev-vdW-DF2 made the structures and vibrations, from starts that learned potentials proposed, and r²SCAN+rVV10, optB88-vdW and RPBE are single points on those structures. optB88-vdW is close kin to rev-vdW-DF2, so their agreement shows little. RPBE has no dispersion, so it binds large fragments too weakly, to the slab and to each other. A star marks what is adsorbed. Energies are electronic, with no zero-point energy unless they say so. PET-MAD ran with D3 dispersion. The slab is Ru64, with its lowest 32 atoms held, in a cell of 1.02 nm² by 22.5 Å, with a dipole correction. Its k-mesh is 2×2 shifted for structures and 3×3 shifted for energies, which are extrapolated from a Gaussian smearing of 0.2 eV. Each energy had a search for lower electronic states. rev-vdW-DF2's also tested for a magnet, and the other methods have spin only where it found one. In a bond or a structure the slab's atoms are marked (s) and the layer's (l), and z is from the slab's highest atom under the layer alone. Atoms count as bonded within 1.22 times the sum of their covalent radii plus 0.1 Å, and hollows of different stacking aren't told apart. Wavenumbers are with the slab held still, so by the reduced mass the stretch of a bond to one of its atoms is too low, by up to about half where that atom is much the lighter. The layer is held still too, so the stretch of a heavy atom's bond to one of its light atoms can be several times too low. The layer's copies are spectators, and whatever the equation names is added to them. Every structure has that same count, which stay whole on the slab but are arranged anew, and its energy is taken against the layer alone, as its own search arranged it, which needn't be the lowest way. What is added can squeeze the spectators into the rest of a small cell, which can cost more than on a wide face at this coverage. Only a metal atom that is added, bare or in a complex, may bond to spectators, and not if one of its ligands is their like. Any other bond to one counts as another species, and so as another step. Whether such a layer would form, or last at a process's temperature, isn't tested here.", "the_layer_alone_in_rev-vdW-DF2": {"copies_by_their_bonds": {"O to 3 Ru": 12}}, "known_errors": ["Against 9 binding energies of H, O and small molecules on Ru, Rh and Ir, derived from measurements, the mean absolute error was 0.33 eV (29% of the mean size) in rev-vdW-DF2, 0.49 (43%) in r²SCAN+rVV10, 0.33 (29%) in optB88-vdW and 0.29 (25%) in RPBE. In rev-vdW-DF2, all of them were too strong. RPBE's error is mostly that of NH₃ and two alkanes, which it binds too weakly or not at all. In rev-vdW-DF2, 7 differences between them of over 0.2 eV (0.61 on average) were 25% off, and 100% had the right sign. So rev-vdW-DF2 missed our pass mark (0.2 eV and 25%, with differences under 50% off and 85% right in sign). Trends between faces are barely tested. No measured case had a halogen, a precursor or a large ligand, or was on Mo or a compound.", "That check is of clean faces. Among spectators only two values were checked, water's binding among O on Ru and CO's barrier to burning among O on Rh (with 0.44 of a layer, against the measured 0.5), and the mean absolute error was 0.18 eV (20% of the mean size) in rev-vdW-DF2, 0.33 (37%) in r²SCAN+rVV10, 0.18 (21%) in optB88-vdW and 0.27 (30%) in RPBE. These are too few for a pass.", "A lower arrangement may exist. A fragment that is no step's reactant has seldom had such a start.", "Of 161 random states and tops on covered faces, a search twice as long from another seed found one lower by over 0.1 eV for 29 (18%), by 1.12 eV at most, and only a higher one for 25. It found one for 1 of the 2 that had none.", "In 14 random cases with no spin in the narrower cells, VASP's r²SCAN+rVV10 gave the saddles' heights over their two ends within 0.008 eV of this program's on average (1.0% of their mean size), and 0.04 eV at worst."], "search": "The learned potential PET-MAD relaxed 56 starts, and then 32 changes to the lowest. Another learned potential relaxed the lowest again. DFT relaxed 5 of the proposed structures.", "reaction": "Cl(g) → Cl*", "its_energy_eV": {"covered": {"rev-vdW-DF2": -2.9, "r²SCAN+rVV10": -3.0, "optB88-vdW": -2.85, "RPBE": -2.29, "range": "0.71 eV, 26% of their mean size (0.15 eV without RPBE)", "signs": "agree"}, "clean": {"rev-vdW-DF2": -4.03, "r²SCAN+rVV10": -4.2, "optB88-vdW": -3.94, "RPBE": -3.39}}, "rise_from_the_clean_face_eV": {"rev-vdW-DF2": 1.13, "r²SCAN+rVV10": 1.2, "optB88-vdW": 1.09, "RPBE": 1.1, "range": "0.11 eV, 10% of their mean size (0.11 eV without RPBE)", "signs": "agree"}, "in_rev-vdW-DF2": {"bonded": "Cl to 2 Ru", "bonded_on_the_clean_face": "Cl to 3 Ru", "bonds_to_the_slab_Å": {"Cl1–Ru(s)": [2.42, 2.42]}, "bader_charge_e": -0.32, "work_function_eV": {"the_layer_alone": 6.48, "with_it": 6.45}, "wavenumbers_cm-1": "107 182 269", "to_the_nearest_spectators_Å": ["Cl1–O(l) 2.98", "Cl1–O(l) 2.98", "Cl1–O(l) 3.25"], "structure_Å": "Cl1 0.00 0.00 2.02; Ru(s) 0.40 -1.24 -0.02; Ru(s) -0.87 0.98 -0.01; O(l) -2.23 1.78 1.16; O(l) 0.43 -2.82 1.16; O(l) 1.77 2.64 1.34"}, "run_times": ["a search for a fragment's layers with the learned potential PET-MAD (82 atoms): 707 s on 16 vCPUs (AMD EPYC).", "anneals by molecular dynamics, and relaxations with a learned potential, and not DFT (76 atoms): 113 s on one shared H100.", "relaxations with a learned potential, and not DFT, 2 runs (76 to 77 atoms): 1 s each on one shared H100.", "rev-vdW-DF2 relaxation of a slab in our DFT code, 9 runs (76 to 77 atoms): 34 to 151 s each on 16 vCPUs (AMD EPYC, Intel Xeon).", "rev-vdW-DF2 single point on a slab in our DFT code, with a search for lower electronic states, 3 runs (76 to 77 atoms): 17 to 233 s each on 16 vCPUs (AMD EPYC).", "a search for a fragment's poses with the learned potential PET-MAD (65 atoms): 48 s on 16 vCPUs (AMD EPYC).", "a search for a fragment's poses among spectators with the learned potential PET-MAD (77 atoms): 97 s on 16 vCPUs (AMD EPYC).", "r²SCAN+rVV10 single point on a slab in our DFT code, with a search for lower electronic states, 2 runs (76 to 77 atoms): 132 to 222 s each on 16 vCPUs (AMD EPYC).", "optB88-vdW single point on a slab in our DFT code, with a search for lower electronic states, 2 runs (76 to 77 atoms): 44 to 59 s each on 16 vCPUs (AMD EPYC).", "RPBE single point on a slab in our DFT code, with a search for lower electronic states, 2 runs (76 to 77 atoms): 33 to 111 s each on 16 vCPUs (AMD EPYC, Intel Xeon).", "rev-vdW-DF2 force constants of an adsorbate by finite differences in our DFT code (77 atoms): 68 s on 16 vCPUs (AMD EPYC)."]}